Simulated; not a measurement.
{"formula": "Ca(SCN)2·2H2O", "space_group": "Pnma", "property": "Seebeck coefficient against doping and temperature", "of": {"carriers": "electrons"}, "method": {"name": "Boltzmann equation at a constant relaxation time, on r²SCAN's bands with spin–orbit coupling and without rVV10", "program": "The DFT code and BoltzTraP2 26.3.1", "known_error": "In our only tests with gaps over 1 eV in r²SCAN, on three oxides and TiCoSb, whose gaps reach 2.2 eV, it fell short of all 14 measured coefficients, typically by a third. Our checks add no k-points between the lines that a note describes, so a value can occasionally be off by several times what they show, above all where many bands cross near an edge, as in a supercell."}, "notes": ["Each mass is that of one parabolic band with as many electrons and the same conductivity or Seebeck coefficient.", "The values without an axis are for grains of all orientations side by side.", "While one sign of carrier conducts, the coefficient depends on how the relaxation time changes with energy, and not on its length. The second set of values has scattering in proportion to the density of states, which in doped crystals missed measurements by more, nearly always falling short, and sometimes had the wrong sign.", "Doping only moves the Fermi level in the static crystal's bands, which is crude at 10²¹ per cm³. Phonon drag and polarons are left out, and whether the crystal can be so doped or so heated isn't calculated.", "The remaining notes are on the crystal's structure and ground state.", "The gap in r²SCAN+rVV10 is typically 20 to 30% too narrow, by our tests."], "caution": "Some of these results are doubtful; see the notes after them.", "structure": {"cell": {"a": 12.594, "b": 7.725, "c": 7.245}, "sites": [["Ca", "4c", 0.0456, 0.25, 0.0387], ["C", "4c", 0.1135, 0.25, 0.5727], ["C", "4c", 0.3679, 0.25, 0.0826], ["O", "8d", 0.103, 0.5523, 0.0662], ["N", "4c", 0.0644, 0.25, 0.7101], ["N", "4c", 0.4268, 0.25, 0.2074], ["H", "8d", 0.124, 0.5836, 0.1921], ["H", "8d", 0.1664, 0.5793, -0.0069], ["S", "4c", 0.1872, 0.25, 0.3868], ["S", "4c", 0.2823, 0.25, 0.9128]], "relaxed_in": "r²SCAN+rVV10", "starting_structure": "a measured one from the Crystallography Open Database"}, "values": {"net_doping_per_cm3": [1e+18, 1e+19, 1e+20, 1e+21], "seebeck_coefficient_microvolt_per_K": {"300 K": [-661, -463, -270, -110], "600 K": [-755, -557, -360, -173], "900 K": [-798, -600, -402, -207]}, "seebeck_coefficient_with_scattering_by_density_of_states_microvolt_per_K": {"300 K": [-597, -399, -207, -61], "600 K": [-697, -499, -303, -127], "900 K": [-752, -553, -356, -168]}, "seebeck_coefficient_by_axis_microvolt_per_K": {"a": {"300 K": [null, null, null, null], "600 K": [null, null, null, null], "900 K": [null, null, null, null]}, "b": {"300 K": [-657, -460, -266, -104], "600 K": [-741, -543, -345, -155], "900 K": [-777, -579, -380, -184]}, "c": {"300 K": [-665, -467, -272, -103], "600 K": [-760, -562, -365, -181], "900 K": [-814, -616, -418, -227]}}, "conductivity_over_relaxation_time_1e18_per_ohm_m_s": {"300 K": [0.01, 0.1, 0.99, 8.3], "600 K": [0.008, 0.079, 0.79, 7.1], "900 K": [0.0065, 0.065, 0.65, 6.0]}, "conductivity_over_relaxation_time_by_axis_1e18_per_ohm_m_s": {"a": {"300 K": [null, null, null, null], "600 K": [null, null, null, null], "900 K": [null, null, null, null]}, "b": {"300 K": [0.02, 0.2, 2.0, 16], "600 K": [0.015, 0.15, 1.5, 13], "900 K": [0.011, 0.11, 1.1, 9.9]}, "c": {"300 K": [0.0081, 0.081, 0.8, 6.8], "600 K": [0.0065, 0.065, 0.64, 5.8], "900 K": [0.0056, 0.056, 0.55, 5.3]}}, "fermi_level_above_the_conduction_band_bottom_eV": {"300 K": [-0.13, -0.07, -0.01, 0.08], "600 K": [-0.33, -0.21, -0.09, 0.05], "900 K": [-0.55, -0.37, -0.19, 0.0]}, "conductivity_mass_in_electron_masses": {"300 K": [2.8, 2.8, 2.9, 3.4], "600 K": [3.5, 3.5, 3.6, 4.0], "900 K": [4.3, 4.3, 4.3, 4.7]}, "seebeck_mass_in_electron_masses": {"300 K": [3.7, 3.7, 3.7, 4.0], "600 K": [3.8, 3.8, 3.8, 3.8], "900 K": [3.5, 3.5, 3.5, 3.4]}, "highest_power_factor_over_relaxation_time_1e10_W_per_m_K2_s": {"300 K": 10, "600 K": 21, "900 K": 26}, "doping_at_that_power_factor_per_cm3": {"300 K": 7e+20, "600 K": 1e+21, "900 K": 1e+21}, "seebeck_coefficient_at_that_power_factor_microvolt_per_K": {"300 K": -134, "600 K": -173, "900 K": -207}, "gap_of_these_bands_eV": 4.36}, "ground_state": {"method": "r²SCAN+rVV10", "program": "dft", "energy_above_hull_meV_per_atom": 145, "magnetic_order": "none"}, "notes_on_the_results": {"notes": ["The bands have a gap of 4.36 eV, against a gap of 4.36 eV without spin–orbit coupling.", "The sums count the calculated bands' states within 1.2 eV of the band edges, with BoltzTraP2's limit on the Fermi function's argument (fd._FD_XMAX) set to 60. For the second set, our script finds the mean squared velocity at each energy in bins of 0.005 meV, on up to eight randomly shifted k-meshes.", "BoltzTraP2 interpolated the bands from 161 k-points that symmetry leaves distinct, and misses further points near the edges by about 2 meV. The crystal's lattice planes lie up to 12.6 Å apart, so each k-point near a band edge was put on a line of 12 across the zone, at right angles to those planes. As a check, the sums were repeated with lines of half as many, and with a Fourier series that is smoother from one line to the next, each time with other random shifts. That changes the given tables of Seebeck coefficients and conductivities by 2% or less, with a coefficient's size taken as at least 86 μV/K and at most 500. Any that it changes by over 5%, or doesn't give, is null, as is an axis's coefficient wherever its conductivity is. So is any mass or power factor that rests on one, or itself changes by over 10%, or whose best doping isn't settled.", "The highest power factor is sought among the dopings of 10¹⁷ to 10²¹ per cm³ that give the coefficient the carriers' own sign, and leave the Fermi level within 0.5 eV of the gap. At 600 and 900 K it is still rising at one of those limits."]}, "run_times": {"this_property": ["r²SCAN single point (52 atoms, 18 k-points): 25 s on 4 vCPUs (AMD EPYC).", "r²SCAN single point (52 atoms, 75 k-points): 14 s on 16 vCPUs (AMD EPYC).", "r²SCAN single point with band energies, 2 runs (52 atoms, 18 k-points): 12 s (bands at 4 k-points) and 25 s (bands at 36 k-points) on 16 vCPUs (AMD EPYC).", "r²SCAN+SOC single point with band energies, 2 runs (52 atoms, 18 k-points): 72 s (bands at 18 k-points) and 3.4 min (bands at 83 k-points) on 16 vCPUs (Intel Xeon).", "r²SCAN+SOC single point with band energies (52 atoms, 18 k-points, bands at 90 k-points): 3.8 min on 16 vCPUs (Intel Xeon).", "BoltzTraP2, band interpolation and Boltzmann transport, 3 runs (52 atoms, 32 bands): from 22 s to 35 s (both of those: 161 irreducible k-points) on 4 vCPUs (AMD EPYC), summing to 85 s.", "Together these used 2.6 vCPU-hours."]}}